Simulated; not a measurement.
{"material": "amorphous Zr₀.₈Sr₀.₂O₁.₈ on GaN", "family": "amorphous insulators on GaN and silicon carbide", "design": {"channel": "GaN", "host": "Zr", "guest": "Sr", "share": 0.2, "nitrogen": 0}, "what": "one cell of amorphous Zr₀.₈Sr₀.₂O₁.₈", "formula": "Sr7Zr28O63", "method": "Quenched from the melt with the learned potential PET-MAD, which also gave the vibrations, and relaxed with its cell in r²SCAN (our DFT code). The gap with vibrations is from one snapshot, so its difference from the gap at rest is noisy. A gap is at Γ. It passes over one filled level for every 20 anions, and up to as many empty ones that are spread over fewer than ten atoms. The optical permittivity is from r²SCAN in VASP.", "check_against_measurements": {"summary": "Barriers for holes were compared with 18 photoemission values from three groups, mostly of simple oxides on GaN. A change of insulator within one group's values was 0.63 eV off, against 1.03 eV for predicting no change, but among the metal oxides alone it was hardly better than predicting no change. Barriers for electrons failed the same check (1.6 eV off, no better than no change), and oxynitrides, the interface's own dipole and the other properties are unchecked.", "properties": {"barrier for holes": {"bar": "missed, with an error in a change of 0.63 eV, where 0.5 was allowed and predicting no change gives 1.03", "least_change_taken_as_resolved": "0.65 eV"}}, "failed": {"barrier for electrons": "an error in a change of 1.63 eV, against a bar of 0.50 and 1.60 for predicting no change"}}, "known_limit": "Against 12 measured cases on GaN and SiC, ten of this method's conduction edges were within about 0.8 eV, as often high as low. MgO's was about 3 eV too low, and that of an oxide of Al and Ti 1.5 eV too high. So a change in the barrier for electrons between insulators was no better than predicting none.", "caveats": ["By our own rule, a cell is partly crystallised if its cations' strongest Bragg peak is over half a perfect crystal's. Glassy ones have 0.15 to 0.4 of it, and some lie between.", "The hybrid's gaps of these glasses can miss those of real films by about 2 eV either way. Silica's is 9.9 eV against a measured 8.9 (Afanas'ev and Stesmans, 2000), and MgO's barriers on GaN are 2.3 eV for holes and 0.1 for electrons, against a measured 1.2 and 2.8 (Supardan and colleagues, 2019)."], "quench_ps": 14.1, "partly_crystallised": false, "density_g_cm3": 4.865, "optical_permittivity_zz": 3.972, "gap_ev": {"r2scan": 4.138, "hse06": 5.186, "dielectric_dependent_pbe0": 5.97, "dielectric_dependent_pbe0_with_vibrations": 5.762}, "cations": {"Sr": {"anions_around": 6.571, "median_bond_angstrom": 2.571}, "Zr": {"anions_around": 5.929, "median_bond_angstrom": 2.108}}, "largest_force_left_ev_angstrom": 0.031, "structure_from_learned_potential": {"lattice_angstrom": [[11.272, 0.0, 0.0], [0.0, 11.272, 0.0], [0.0, 0.0, 11.272]], "sites_fractional": [["O", 0.6369, 0.8651, 0.1504], ["Zr", 0.7713, 0.4691, 0.2898], ["Zr", 0.3086, 0.2521, 0.2379], ["Zr", 0.0242, 0.387, 0.038], ["O", 0.4137, 0.2482, 0.8574], ["O", 0.9497, 0.7505, 0.6689], ["O", 0.9989, 0.0256, 0.9166], ["Zr", 0.8122, 0.0292, 0.9659], ["Sr", 0.0786, 0.4447, 0.7365], ["Zr", 0.4598, 0.7242, 0.5328], ["O", 0.0614, 0.9933, 0.6641], ["O", 0.1641, 0.4669, 0.9363], ["Zr", 0.5869, 0.243, 0.1051], ["Zr", 0.4383, 0.6295, 0.8387], ["O", 0.7735, 0.6502, 0.8698], ["O", 0.5111, 0.894, 0.5131], ["O", 0.6971, 0.6346, 0.3143], ["O", 0.7635, 0.9262, 0.6316], ["Zr", 0.5675, 0.0055, 0.2587], ["O", 0.3267, 0.7065, 0.1473], ["Zr", 0.3265, 0.3734, 0.9478], ["Sr", 0.9439, 0.9155, 0.5068], ["O", 0.6899, 0.1493, 0.2353], ["O", 0.7655, 0.8766, 0.8912], ["O", 0.5181, 0.7612, 0.9351], ["Zr", 0.6444, 0.506, 0.6332], ["O", 0.4817, 0.5467, 0.5683], ["O", 0.662, 0.3446, 0.9769], ["O", 0.9314, 0.169, 0.5842], ["Zr", 0.3577, 0.4166, 0.6067], ["O", 0.8622, 0.3067, 0.342], ["O", 0.2545, 0.7333, 0.8961], ["Zr", 0.7951, 0.7723, 0.7267], ["O", 0.4225, 0.3419, 0.1049], ["O", 0.0905, 0.2323, 0.8317], ["O", 0.8339, 0.7279, 0.1219], ["Zr", 0.9771, 0.116, 0.75], ["O", 0.1642, 0.3378, 0.314], ["O", 0.0065, 0.3898, 0.5361], ["O", 0.334, 0.4735, 0.7728], ["O", 0.5254, 0.0792, 0.6883], ["Zr", 0.8425, 0.3113, 0.5326], ["O", 0.5114, 0.0983, 0.4134], ["O", 0.4105, 0.3363, 0.36], ["O", 0.581, 0.517, 0.8028], ["Sr", 0.2031, 0.8407, 0.7073], ["O", 0.3761, 0.5432, 0.9942], ["O", 0.4199, 0.6568, 0.3695], ["Sr", 0.4841, 0.5437, 0.1969], ["O", 0.273, 0.261, 0.6399], ["O", 0.6249, 0.3678, 0.2456], ["Zr", 0.0985, 0.4732, 0.4052], ["O", 0.9314, 0.5403, 0.3462], ["O", 0.992, 0.0662, 0.3342], ["O", 0.8125, 0.1265, 0.8166], ["O", 0.6494, 0.5849, 0.0623], ["O", 0.1755, 0.0092, 0.1088], ["O", 0.0903, 0.5266, 0.1336], ["Zr", 0.9787, 0.649, 0.205], ["O", 0.4181, 0.9039, 0.278], ["O", 0.9257, 0.4315, 0.9019], ["O", 0.7054, 0.9387, 0.3757], ["O", 0.2768, 0.1199, 0.3458], ["O", 0.2052, 0.2683, 0.057], ["Zr", 0.1464, 0.112, 0.9676], ["Zr", 0.3572, 0.1273, 0.7288], ["Zr", 0.2134, 0.6347, 0.0298], ["Zr", 0.5714, 0.2832, 0.4219], ["O", 0.6768, 0.6802, 0.619], ["Sr", 0.129, 0.1766, 0.4893], ["Zr", 0.7583, 0.489, 0.9567], ["O", 0.8619, 0.4748, 0.1224], ["Zr", 0.8759, 0.1577, 0.2373], ["O", 0.1772, 0.9026, 0.3404], ["Zr", 0.7558, 0.7953, 0.2751], ["O", 0.2999, 0.8031, 0.496], ["Sr", 0.3719, 0.9003, 0.0401], ["O", 0.4587, 0.1216, 0.1643], ["O", 0.0945, 0.7668, 0.1258], ["Zr", 0.0539, 0.9309, 0.2135], ["O", 0.6575, 0.107, 0.0046], ["O", 0.9343, 0.8036, 0.3138], ["O", 0.9572, 0.2263, 0.0944], ["O", 0.7033, 0.1833, 0.5136], ["O", 0.5233, 0.3285, 0.5908], ["O", 0.6995, 0.4253, 0.4618], ["Zr", 0.3482, 0.9793, 0.4345], ["O", 0.2741, 0.034, 0.8659], ["O", 0.1367, 0.6366, 0.3344], ["O", 0.2901, 0.0268, 0.5953], ["Zr", 0.6334, 0.0178, 0.5547], ["Zr", 0.2742, 0.7444, 0.3168], ["Sr", 0.6337, 0.2408, 0.7896], ["O", 0.7769, 0.3894, 0.6828], ["O", 0.3994, 0.7309, 0.7014], ["O", 0.8845, 0.996, 0.1375], ["O", 0.2166, 0.4983, 0.537], ["Zr", 0.6832, 0.7504, 0.0028]]}, "structure_after_r2scan": {"lattice_angstrom": [[11.253, 0.29, 0.201], [0.29, 11.546, -0.247], [0.201, -0.247, 10.985]], "sites_fractional": [["O", 0.6524, 0.8624, 0.1286], ["Zr", 0.7724, 0.4797, 0.3003], ["Zr", 0.3149, 0.2636, 0.2422], ["Zr", 0.0276, 0.3897, 0.0553], ["O", 0.4137, 0.245, 0.8532], ["O", 0.9362, 0.7455, 0.6382], ["O", 0.9923, 0.0318, 0.9275], ["Zr", 0.8084, 0.0062, 0.9674], ["Sr", 0.094, 0.4274, 0.7437], ["Zr", 0.4695, 0.7336, 0.5414], ["O", 0.05, 0.9833, 0.6757], ["O", 0.1625, 0.4636, 0.9469], ["Zr", 0.5938, 0.2639, 0.1091], ["Zr", 0.4236, 0.6242, 0.8229], ["O", 0.7719, 0.634, 0.8328], ["O", 0.5121, 0.8936, 0.4887], ["O", 0.6909, 0.6426, 0.3055], ["O", 0.7494, 0.9173, 0.6112], ["Zr", 0.5867, 0.0233, 0.2234], ["O", 0.3168, 0.7054, 0.1616], ["Zr", 0.3312, 0.3763, 0.949], ["Sr", 0.9468, 0.916, 0.5072], ["O", 0.6935, 0.1794, 0.2562], ["O", 0.7691, 0.8579, 0.8806], ["O", 0.5218, 0.7306, 0.9437], ["Zr", 0.6292, 0.5032, 0.6323], ["O", 0.4561, 0.5652, 0.6155], ["O", 0.6734, 0.3229, 0.9624], ["O", 0.933, 0.1722, 0.5937], ["Zr", 0.3554, 0.4149, 0.5885], ["O", 0.8751, 0.3075, 0.3503], ["O", 0.254, 0.7187, 0.8917], ["Zr", 0.7826, 0.7663, 0.7023], ["O", 0.4278, 0.3611, 0.1097], ["O", 0.0937, 0.22, 0.8334], ["O", 0.8385, 0.7166, 0.1163], ["Zr", 0.9702, 0.1135, 0.7607], ["O", 0.1638, 0.3458, 0.3281], ["O", 0.9995, 0.39, 0.5506], ["O", 0.3304, 0.4655, 0.7747], ["O", 0.5111, 0.0789, 0.6743], ["Zr", 0.8428, 0.3099, 0.5402], ["O", 0.5149, 0.106, 0.4045], ["O", 0.4073, 0.3387, 0.3896], ["O", 0.578, 0.5057, 0.8105], ["Sr", 0.2117, 0.8556, 0.7176], ["O", 0.3759, 0.5444, 0.9919], ["O", 0.42, 0.6456, 0.3837], ["Sr", 0.4969, 0.5654, 0.179], ["O", 0.269, 0.2747, 0.6389], ["O", 0.6236, 0.3868, 0.2495], ["Zr", 0.0848, 0.48, 0.4222], ["O", 0.9186, 0.5545, 0.3734], ["O", 0.9954, 0.0628, 0.3363], ["O", 0.7984, 0.1068, 0.8245], ["O", 0.6784, 0.5618, 0.0418], ["O", 0.1706, 0.9919, 0.0976], ["O", 0.1069, 0.5248, 0.1555], ["Zr", 0.9766, 0.6422, 0.2178], ["O", 0.4403, 0.9299, 0.2465], ["O", 0.9282, 0.4214, 0.9119], ["O", 0.7058, 0.9561, 0.3529], ["O", 0.2776, 0.1242, 0.3297], ["O", 0.2165, 0.2674, 0.0638], ["Zr", 0.1397, 0.1173, 0.9803], ["Zr", 0.3427, 0.1311, 0.7238], ["Zr", 0.2113, 0.6305, 0.0358], ["Zr", 0.5798, 0.2772, 0.4116], ["O", 0.6556, 0.675, 0.6004], ["Sr", 0.1289, 0.1847, 0.4839], ["Zr", 0.7507, 0.467, 0.8994], ["O", 0.8887, 0.4765, 0.154], ["Zr", 0.8844, 0.1588, 0.2415], ["O", 0.1899, 0.8967, 0.3275], ["Zr", 0.752, 0.7986, 0.2663], ["O", 0.3039, 0.8151, 0.5022], ["Sr", 0.3689, 0.8821, 0.0372], ["O", 0.4665, 0.1572, 0.174], ["O", 0.0843, 0.7551, 0.1212], ["Zr", 0.0536, 0.9211, 0.2078], ["O", 0.6583, 0.0876, 0.0482], ["O", 0.9275, 0.8072, 0.3115], ["O", 0.9824, 0.2234, 0.1036], ["O", 0.7021, 0.1857, 0.5237], ["O", 0.531, 0.347, 0.591], ["O", 0.7042, 0.4251, 0.4684], ["Zr", 0.3524, 0.9807, 0.4103], ["O", 0.2704, 0.0357, 0.8617], ["O", 0.1199, 0.6442, 0.3598], ["O", 0.2812, 0.0443, 0.5761], ["Zr", 0.6266, 0.0182, 0.5333], ["Zr", 0.2645, 0.7282, 0.3415], ["Sr", 0.6238, 0.2301, 0.7675], ["O", 0.7667, 0.3916, 0.7019], ["O", 0.4153, 0.7665, 0.7165], ["O", 0.8861, 0.9966, 0.1405], ["O", 0.2052, 0.5063, 0.5482], ["Zr", 0.6944, 0.7264, 0.9879]]}, "run_times": ["r²SCAN and HSE06 on the channel's crystal in our DFT code (4 atoms): 11 s on 16 vCPUs (Intel Xeon).", "melt, quench and vibrations of the glass with PET-MAD, 6 runs (98 atoms): 1,783 to 4,442 s each on 4 vCPUs (AMD EPYC).", "r²SCAN relaxation of the glass in our DFT code, 6 runs (98 atoms): 86 to 854 s each on 16 vCPUs (AMD EPYC).", "levels of the glass in our DFT code, once with HSE06 and twice with dielectric-dependent PBE0, 6 runs (98 atoms): 192 to 297 s each on 16 vCPUs (AMD EPYC, Intel Xeon).", "melt and quench of the insulator on the channel with PET-MAD, 10 runs (275 atoms): 1,484 to 3,300 s each on 16 vCPUs (AMD EPYC).", "r²SCAN relaxation of the stack in our DFT code, 10 runs (365 atoms): 308 to 702 s each on 16 vCPUs (AMD EPYC, Intel Xeon)."]}